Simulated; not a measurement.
{"formula": "Ni3PtGe4", "space_group": "Pm", "property": "electric field gradients and quadrupole couplings", "method": {"name": "r²SCAN", "program": "our DFT code", "known_error": "These runs use's own PAW data, which differ from the ground state's."}, "notes": ["The gradients are for atoms at rest. Vzz is the tensor's principal value of largest size. A coupling is the size of eQVzz/h, for the isotope's tabulated quadrupole moment Q (Stone, IAEA, INDC(NDS)-0833, 2021). A site's number counts its element's sites in the structure's order.", "Spin–orbit coupling is left out, which can move the gradients at and beside Pt. In our tests it moved some heavy elements' by next to nothing, and Bi's in Bi₂Se₃ by over half.", "We haven't compared a gradient at Pt with measurement, so the known error doesn't cover it."], "caution": "Some of these results are doubtful; see the notes after them.", "structure": {"cell": {"a": 5.404, "b": 3.523, "c": 5.933, "beta": 90.13}, "sites": [["Ni", "1a", 0, 0, 0], ["Ni", "1a", 0.4924, 0, 0.8929], ["Ni", "1b", 0.5025, 0.5, 0.5085], ["Pt", "1b", 0.0031, 0.5, 0.3886], ["Ge", "1a", 0.3263, 0, 0.2755], ["Ge", "1a", 0.8002, 0, 0.6248], ["Ge", "1b", 0.1975, 0.5, 0.7922], ["Ge", "1b", 0.6874, 0.5, 0.0962]], "relaxed_in": "r²SCAN", "starting_structure": "a calculated one from the Open Quantum Materials Database"}, "values": {"sites": {"Ni1": {"Vzz_1e21_V_per_m2": 1.4, "asymmetry": 0.94, "isotope": "61Ni", "quadrupole_coupling_size_MHz": 5.48, "highest_NQR_line_MHz": 3.12}, "Ni2": {"Vzz_1e21_V_per_m2": -1.94, "asymmetry": 0.44, "isotope": "61Ni", "quadrupole_coupling_size_MHz": 7.61, "highest_NQR_line_MHz": 3.92}, "Ni3": {"Vzz_1e21_V_per_m2": -1.76, "asymmetry": 0.1, "isotope": "61Ni", "quadrupole_coupling_size_MHz": 6.9, "highest_NQR_line_MHz": 3.45}, "Pt": {"Vzz_1e21_V_per_m2": 9.39, "asymmetry": 0.45, "Vzz_axis": "along b"}, "Ge1": {"Vzz_1e21_V_per_m2": -5.06, "asymmetry": 0.51, "isotope": "73Ge", "quadrupole_coupling_size_MHz": 24.0, "highest_NQR_line_MHz": 3.91}, "Ge2": {"Vzz_1e21_V_per_m2": -6.59, "asymmetry": 0.49, "isotope": "73Ge", "quadrupole_coupling_size_MHz": 31.2, "highest_NQR_line_MHz": 5.1}, "Ge3": {"Vzz_1e21_V_per_m2": 8.41, "asymmetry": 0.5, "isotope": "73Ge", "quadrupole_coupling_size_MHz": 39.9, "highest_NQR_line_MHz": 6.51}, "Ge4": {"Vzz_1e21_V_per_m2": 9.91, "asymmetry": 0.59, "isotope": "73Ge", "quadrupole_coupling_size_MHz": 47.0, "highest_NQR_line_MHz": 7.61}}}, "ground_state": {"method": "r²SCAN", "program": "our DFT code", "energy_above_hull_meV_per_atom": 7, "magnetic_order": "none"}, "notes_on_the_results": {"notes": ["By Löwdin's projections in our DFT code, Pt's d orbitals hold 8.94 electrons, and dxy + dx²−y² − (dxz + dyz)/2 − dz² is −0.05, with z along the axis of Vzz. These counts move charge from anions to cations, so they compare only between sites with like neighbours, and to about 0.03 electron. A positive imbalance makes Vzz more positive, but uneven p orbitals, which aren't counted, often outweigh it.", "The gradient at Pt is what is left of large parts that cancel.", "The gradient at Ni1, Ni2 and Ni3 is less sure than the known error says. In our repeats of gradients over 0.3 × 10²¹ V/m² that passed our other checks, our DFT code's and VASP's sizes differed by over a quarter at 17 of 48 sites of Ni, against 4% of the sites of most other elements.", "At Ni1, Ni2, Ni3, Ge1, Ge2, Ge3 and Ge4, a coarser mesh of k-points may change the gradient by up to a quarter, or by 0.04 × 10²¹ V/m² where it is small.", "Where the asymmetry is near 1, Vzz's sign and axis say little."]}, "run_times": {"this_property": ["Our DFT code, r²SCAN single point with electric field gradients (8 atoms, 3,400 k-points): 94 s on 16 vCPUs (Intel Xeon).", "Our DFT code, r²SCAN single point with electric field gradients on a coarser k-mesh as a check (8 atoms, 1,620 k-points): 2.3 min on 4 vCPUs (Intel Xeon).", "Our DFT code, r²SCAN single point (8 atoms, 756 k-points): 28 s on 16 vCPUs (AMD EPYC).", "Together these used 42 vCPU-minutes."]}}